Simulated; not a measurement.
{"formula": "YIn2", "space_group": "Cmmm", "property": "relaxed structure and formation energy", "method": {"name": "r²SCAN", "program": "dft", "known_error": "On alloys and other crystals with few anions or none in our tests, it missed measured formation enthalpies by 0.05 eV per atom and volumes by 1.5% on average. Its competing phases and elements may have used any of our builds. Put on one zero, their energies agreed within 0.13 meV per atom in nine of ten, but about one magnetic run in fifty ended in another state."}, "notes": ["A learned potential took the relaxation's first steps, and DFT finished it. No distortion of lower symmetry was looked for, except any that an order of spins or orbitals brings, so the crystal may be unstable against one.", "The hull is built from a list of measured and predicted phases of these elements, in the same method. Most of those were relaxed by a learned potential and then loosely by DFT, which in a few left the potential's cell as it was.", "In our tests the cohesive energies of 22 transition metals missed by 0.4 eV per atom on average, and a compound carries its elements' errors in proportion.", "The states at the Fermi level are averaged over about 0.1 eV.", "A label such as In1 counts that element's sites, in the structure's order.", "The formation energy is relative to hcp Y (ferromagnetic in r²SCAN, unlike the real metal; the moments lower that metal by about 40 meV per Y atom) and tetragonal In."], "structure": {"cell": {"a": 4.6, "b": 14.236, "c": 4.645}, "sites": [["Y", "4i", 0, 0.3461, 0], ["In", "2a", 0, 0, 0], ["In", "2c", 0.5, 0, 0.5], ["In", "4j", 0, 0.1761, 0.5]], "relaxed_in": "r²SCAN", "before_relaxation": {"source": "a calculated one from the Alexandria database", "space_group": "Cmmm", "cell": {"a": 4.612, "b": 14.348, "c": 4.66}, "sites": [["Y", "4i", 0, 0.3454, 0], ["In", "2a", 0, 0, 0], ["In", "2c", 0.5, 0, 0.5], ["In", "4j", 0, 0.1762, 0.5]]}}, "values": {"formation_energy_eV_per_atom": -0.573, "energy_above_hull_meV_per_atom": 17, "cohesive_energy_eV_per_atom": 3.55, "band_gap_eV": 0.0, "states_at_fermi_level_per_eV_per_atom": 0.44, "unenhanced_sommerfeld_coefficient_mJ_per_K2_per_mol_of_atoms": 1.05, "density_g_per_cm3": 6.95, "volume_Å3_per_atom": 25.35, "magnetic_order": "none", "dimensions_of_bonding": 3, "is_polar": false, "nearest_neighbours_Å": {"In–In": 3.12, "Y–In": 3.18}, "neighbours": {"Y": "10 In at 3.18 to 3.36 Å and 2 Y at 3.58 Å [cuboctahedron]", "In1": "4 Y at 3.18 Å and 8 In (4 at 3.27 and 4 at 3.42 Å) [cuboctahedron]", "In2": "4 Y at 3.19 Å and 8 In (4 at 3.27 and 4 at 3.40 Å) [cuboctahedron]", "In3": "6 In (2 at 3.12, 2 at 3.40 and 2 at 3.42 Å) and 6 Y (4 at 3.28 and 2 at 3.36 Å) [cuboctahedron]"}, "lowest_mixture_of_other_formulas": [{"formula": "Y3In5", "space_group": "Pnma", "share_of_atoms": 0.667, "formation_energy_eV_per_atom": -0.621, "structure_is_from": "the Materials Project"}, {"formula": "YIn3", "space_group": "Pm-3m", "share_of_atoms": 0.333, "formation_energy_eV_per_atom": -0.528, "structure_is_from": "the Materials Project"}], "energy_above_that_mixture_meV_per_atom": 17}, "notes_on_the_results": {"notes": ["Another structure of this formula, one built by analogy with a form of LaIn₂, in space group Imma, lies 14 meV per atom above the crystal.", "The relaxed crystal is itself among the listed phases, one built by analogy with a form of LuIn₂.", "No lower state came from starting with parallel or opposed spins."]}, "run_times": {"relaxation_and_ground_state": ["The learned potential PET-MAD, first guess at the structure, which DFT may not use (6 atoms): 14 s on 4 vCPUs (AMD EPYC).", "r²SCAN single point, 12 runs: from 6 s (6 atoms, 288 k-points, light settings) to 41 s (12 atoms, 108 k-points, spin-polarised, light settings) on 4 vCPUs, summing to 3.5 min.", "r²SCAN single point, 2 runs (12 atoms, spin-polarised, light settings): 13 s (135 k-points) and 13 s (144 k-points) on 16 vCPUs (Intel Xeon).", "r²SCAN relaxation (6 atoms, 280 k-points, 6 steps): 16 s on 4 vCPUs (AMD EPYC).", "r²SCAN relaxation (6 atoms, 576 k-points, 3 steps): 13 s on 16 vCPUs (Intel Xeon).", "r²SCAN single point with band energies (6 atoms, 288 k-points, bands at 245 k-points): 11 s on 16 vCPUs (Intel Xeon).", "Together these used 29 vCPU-minutes."]}}